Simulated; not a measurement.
{"formula": "Cs3Sc2NpSe6", "space_group": "C2/m", "property": "orbital make-up of the electronic states", "method": {"name": "r²SCAN+rVV10, with Löwdin's projections of the states", "program": "our DFT code", "known_error": "In our tests on 61 crystals, our DFT code and VASP agreed within 0.05 eV on a centre and 1 point on a share nine times in ten, but another choice of orbitals often changes a share by 10 to 60% of itself, and typically moves a centre by 0.1 eV, or by 0.3 for an early metal's d and 0.7 for a metal's p."}, "notes": ["Our DFT code projects the states on free atoms' orbitals, made orthogonal by Löwdin's method, and our own script averages over energy, so counts and shares are approximate.", "A shell's centre is the mean energy of the middle 80% of its filled states, over all its element's atoms, and its marks are the means around their 10% and 90% points. Its count includes its share of the bonds, so a formally empty shell has one too.", "Energies are from the valence-band top, and states are counted down to −12 eV, or −17 for Cs 5p, Sc 3d, Np 6d and Se 4p. A shell may have gaps between its marks, so its centre is a mean and needn't be a level. Weight in a distant band can pull a mark far out, and the centre too.", "In reality the 5f states of Np are much changed by spin–orbit coupling and by correlation, which are left out, so their figures are only a rough guide.", "The shares of the highest filled and the lowest empty state are means over any states that are degenerate with them. Those within 0.3 eV can differ, since a flatter band nearby can outweigh that state.", "The rest of the states lies in shells that aren't named, such as most elements' outer s, or in no orbital, as between the atoms. Most metals' empty p shells aren't projected on, so their neighbours' counts and shares take in part of that weight.", "The empty d shell of Cs isn't projected on, so the other atoms' shares take in part of that weight.", "The d shells of Sc and Np are wide enough to take in part of the neighbours' states, so their weight in the filled states can be too high.", "These states are calculated without spin–orbit coupling, which would split Cs 5p and Se 4p.", "The remaining notes are on the crystal's structure and ground state.", "A partly filled 5f shell has several states in r²SCAN, and a calculation can end in one that is up to 0.1 eV per atom above the lowest, with another gap and another ranking of the magnetic orders.", "The ground state's moments on neptunium are the spins alone, without the orbital moments that spin–orbit coupling brings. The real moments on neptunium, and their order, may be quite different, or they may vanish.", "r²SCAN puts the filled 5f levels of neptunium too high and the empty ones too low, so the real gap may be much wider than r²SCAN's.", "With spin–orbit coupling a gap in r²SCAN+rVV10 is usually too narrow, so it needn't be nearer the real one than the gap without.", "r²SCAN+rVV10 can choose the wrong magnetic order, or give one to a crystal that really has none."], "caution": "The crystal's structure or ground state is in some doubt; see the notes after the results.", "structure": {"cell": {"a": 7.146, "b": 12.371, "c": 8.607, "beta": 106.05}, "sites": [["Cs", "2a", 0, 0, 0], ["Cs", "4g", 0, 0.3373, 0], ["Sc", "4h", 0, 0.1668, 0.5], ["Np", "2d", 0, 0.5, 0.5], ["Se", "4i", 0.2084, 0, 0.6804], ["Se", "8j", 0.2369, 0.3242, 0.6824]], "relaxed_in": "r²SCAN+rVV10", "starting_structure": "a calculated one from the Alexandria database"}, "values": {"filled_shells": {"Cs 5p": {"electrons_per_atom": 6.0, "centre_eV": -9.57, "lower_mark_eV": -10.2, "upper_mark_eV": -9.3}, "Sc 3d": {"electrons_per_atom": 1.6, "centre_eV": null, "lower_mark_eV": null, "upper_mark_eV": -1.8}, "Np 6d": {"electrons_per_atom": 1.9, "centre_eV": null, "lower_mark_eV": null, "upper_mark_eV": -2.2}, "Np 5f": {"electrons_per_atom": 4.2, "centre_eV": -0.35, "lower_mark_eV": -1.8, "upper_mark_eV": -0.1}, "Se 4p": {"electrons_per_atom": 4.9, "centre_eV": -2.67, "lower_mark_eV": -3.9, "upper_mark_eV": -1.6}}, "shares_within_0.3_eV_of_the_valence_band_top_percent": {"Np 5f": 85, "Se 4p": 10, "Sc 3d": 4, "the rest": 2}, "shares_within_0.3_eV_of_the_conduction_band_bottom_percent": {"Sc 3d": 50, "Np 6d": 18, "Se 4p": 5, "Np 5f": 2, "the rest": 25}, "shares_of_the_highest_filled_state_percent": {"Np 5f": 76, "Se 4p": 20, "Sc 3d": 3, "the rest": 2}, "shares_of_the_lowest_empty_state_percent": {"Sc 3d": 47, "Np 6d": 20, "Se 4p": 4, "the rest": 29}}, "ground_state": {"method": "r²SCAN+rVV10", "program": "our DFT code", "energy_above_hull_meV_per_atom": 14, "magnetic_order": "antiferromagnetic"}, "notes_on_the_results": {"notes": ["Part of Sc 3d lies far down, among the s bands, which pull its lower mark down to −8.2 eV, and can pull its centre too, which comes out at −2.84 eV, so neither is given as a value.", "Part of Np 6d lies far down, among the s bands, which pull its lower mark down to −12.9 eV, and can pull its centre too, which comes out at −4.41 eV, so neither is given as a value.", "The highest energy at which Cs 5p holds most of the states is −9.11 eV, and the next band begins 4.60 eV above that.", "The remaining notes are on the crystal's structure and ground state.", "The ground state's band edges weren't searched for again with spin–orbit coupling, so its gap with that may be too wide."]}, "run_times": {"this_property": ["Our DFT code, r²SCAN+rVV10 single point with density of states (24 atoms, 48 k-points, 280-point k-mesh for the density of states, spin-polarised): 18 min on 16 vCPUs (Intel Xeon)."]}}